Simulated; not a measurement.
{"formula": "Ba3Ni4Ga4", "space_group": "I-43m", "property": "relaxed structure and formation energy", "method": {"name": "r²SCAN", "program": "dft", "known_error": "On alloys and other crystals with few anions or none in our tests, it missed measured formation enthalpies by 0.05 eV per atom and volumes by 1.5% on average. Its competing phases and elements may have used any of our builds. Put on one zero, their energies agreed within 0.13 meV per atom in nine of ten, but about one magnetic run in fifty ended in another state."}, "notes": ["A learned potential took the relaxation's first steps, and DFT finished it. No distortion of lower symmetry was looked for, except any that an order of spins or orbitals brings, so the crystal may be unstable against one.", "The hull is built from a list of measured and predicted phases of these elements, in the same method. Most of those were relaxed by a learned potential and then loosely by DFT, which in a few left the potential's cell as it was.", "In our tests the cohesive energies of 22 transition metals missed by 0.4 eV per atom on average, and a compound carries its elements' errors in proportion.", "The states at the Fermi level are averaged over about 0.1 eV.", "The formation energy is relative to bcc Ba, ferromagnetic fcc Ni and α-Ga.", "Our list of phases has no other structure of this formula, so none was compared."], "values": {"formation_energy_eV_per_atom": -0.313, "energy_above_hull_meV_per_atom": 78, "cohesive_energy_eV_per_atom": 3.59, "band_gap_eV": 0.0, "states_at_fermi_level_per_eV_per_atom": 0.73, "unenhanced_sommerfeld_coefficient_mJ_per_K2_per_mol_of_atoms": 1.72, "density_g_per_cm3": 6.67, "volume_Å3_per_atom": 20.95, "magnetic_order": "none", "dimensions_of_bonding": 3, "is_polar": false, "nearest_neighbours_Å": {"Ni–Ga": 2.5, "Ba–Ga": 3.18}, "neighbours": {"Ba": "8 Ga (4 at 3.18 and 4 at 3.65 Å), 4 Ni at 3.22 Å and 4 Ba at 3.86 Å", "Ni": "4 Ga (1 at 2.50 and 3 at 2.56 Å), 3 Ni at 2.57 Å and 3 Ba at 3.22 Å", "Ga": "4 Ni (1 at 2.50 and 3 at 2.56 Å) and 6 Ba (3 at 3.18 and 3 at 3.65 Å)"}, "lowest_mixture_of_other_formulas": [{"formula": "BaNi2Ga", "space_group": "R-3m", "share_of_atoms": 0.523, "formation_energy_eV_per_atom": -0.313, "structure_is_from": "OQMD"}, {"formula": "BaNi2Ga3", "space_group": "Cmcm", "share_of_atoms": 0.307, "formation_energy_eV_per_atom": -0.483, "structure_is_by_analogy": true}, {"formula": "Ba8Ga7", "space_group": "P2_13", "share_of_atoms": 0.171, "formation_energy_eV_per_atom": -0.468, "structure_is_from": "the Materials Project"}], "energy_above_that_mixture_meV_per_atom": 78}, "structure": {"cell": {"a": 7.724}, "sites": [["Ba", "6b", 0, 0.5, 0.5], ["Ni", "8c", 0.1176, 0.1176, 0.1176], ["Ga", "8c", 0.3048, 0.3048, 0.3048]], "relaxed_in": "r²SCAN", "before_relaxation": {"source": "a calculated one from the Alexandria database", "space_group": "I-43m", "cell": {"a": 7.812}, "sites": [["Ba", "6b", 0, 0.5, 0.5], ["Ni", "8c", 0.117, 0.117, 0.117], ["Ga", "8c", 0.3031, 0.3031, 0.3031]]}}, "notes_on_the_results": {"notes": ["The relaxed crystal is itself among the listed phases, one built by analogy with a form of Ca₃Ni₄Ga₄.", "No lower state came from starting with parallel or opposed spins."]}, "run_times": {"relaxation_and_ground_state": ["The learned potential PET-OMat, first guess at the structure, which DFT may not use (11 atoms): 8 s on 4 vCPUs (AMD EPYC).", "r²SCAN single point, 6 runs (11 atoms): from 8 s (6×6×6 k-mesh, light settings) to 16 s (8×8×8 k-mesh) on 4 vCPUs (Intel Xeon), summing to 81 s.", "r²SCAN single point, 5 runs (spin-polarised, light settings): from 9 s (11 atoms, 6×6×6 k-mesh) to 38 s (22 atoms, 108 k-points) on 16 vCPUs, summing to 1.9 min.", "r²SCAN relaxation (11 atoms, 6×6×6 k-mesh, 4 steps): 16 s on 4 vCPUs (Intel Xeon).", "r²SCAN single point with band energies (11 atoms, 6×6×6 k-mesh, bands at 50 k-points): 30 s on 4 vCPUs (Intel Xeon).", "Together these used 40 vCPU-minutes."]}}